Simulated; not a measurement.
{"formula": "CaMnBr4", "space_group": "C2/m", "property": "magnetic ground state among collinear orders", "method": {"name": "r²SCAN+U+rVV10 (U = 1.7 eV on Mn)", "program": "dft", "known_error": "On oxides and halides with a U in our tests, it told rightly whether a magnet has a net moment or is an antiferromagnet in 158 of 184, missed measured ordered moments by 0.3 μB on average, and gave an order to 10 of 11 that really have none. Its competing phases and elements may have used any of our builds. Put on one zero, their energies agreed within 0.13 meV per atom in nine of ten, but about one magnetic run in fifty ended in another state."}, "notes": ["The moments are spins alone, and a site's is that within a sphere whose radius is about 0.4 of its atom's shortest bond.", "A label such as Br1 counts that element's sites, in the structure's order.", "In our tests on five chlorides and bromides, the gap in r²SCAN with a U was up to 1.5 eV too narrow."], "caution": "Some of these results are doubtful; see the notes after them.", "structure": {"cell": {"a": 14.383, "b": 4.029, "c": 7.002, "beta": 119.35}, "sites": [["Ca", "2a", 0, 0, 0], ["Mn", "2d", 0, 0.5, 0.5], ["Br", "4i", 0.1219, 0, 0.4722], ["Br", "4i", 0.3758, 0, 0.0606]], "relaxed_in": "r²SCAN+U+rVV10 (U = 1.7 eV on Mn)", "starting_structure": "a calculated one from the Alexandria database"}, "values": {"magnetic_order": "antiferromagnetic", "kind_of_order_is_decided_in_this_method": true, "net_moment_μB_per_formula_unit": 0.0, "site_moments_μB": {"Mn": [4.57, -4.57], "Br1": [0.04, -0.04]}, "list_of_orders": [{"order": "the ground state's order (spins opposed in none of the Mn–Mn pairs at 4.03 Å, all at 7.00 Å, none at 7.45 Å and all at 7.47 Å)", "energy_meV_per_magnetic_atom": -0.7}, {"order": "spins opposed in none of the Mn–Mn pairs at 4.03 Å, all at 7.00 Å, all at 7.45 Å and none at 7.47 Å", "energy_meV_per_magnetic_atom": -0.6}, {"order": "spins opposed in none of the Mn–Mn pairs at 4.03 Å, none at 7.00 Å, all at 7.45 Å and all at 7.47 Å", "energy_meV_per_magnetic_atom": -0.5}, {"order": "parallel spins", "energy_meV_per_magnetic_atom": 0}, {"order": "spins opposed in all of the Mn–Mn pairs at 4.03 Å, none at 7.00 Å, half at 7.45 Å and half at 7.47 Å", "energy_meV_per_magnetic_atom": 0.6}]}, "ground_state": {"method": "r²SCAN+U+rVV10", "program": "dft", "energy_above_hull_meV_per_atom": 15}, "notes_on_the_results": {"notes": ["By their coarse meshes of k-points, the list's energies can be several meV off.", "Spins are parallel out to 4.03 Å, and opposed in all of the Mn–Mn pairs at 7.00 Å and in none at 7.45 Å.", "This is the lowest state found from ten collinear starts. The list's distances and energies, per Mn, are from rougher runs with fewer k-points, on the structure relaxed from parallel spins. With the full k-points, and relaxed only where that promised a gain, this state lies 0.7 meV per Mn below parallel spins. Relaxing this order promised next to no gain, so its structure is the one to which the parallel start relaxed. The list leaves out further states, from +1.0 up."]}}